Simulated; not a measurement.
{"formula": "SnSe", "space_group": "I4mm", "property": "relaxed structure and formation energy", "method": {"name": "r²SCAN+rVV10", "program": "dft"}, "notes": ["A learned potential took the relaxation's first steps, and DFT finished it. No distortion of lower symmetry was looked for, except any that an order of spins or orbitals brings, so the crystal may be unstable against one.", "The hull is built from a list of measured and predicted phases of these elements, in the same method. Most of those were relaxed by a learned potential and then loosely by DFT, which in a few left the potential's cell as it was.", "The formation energy is relative to grey Sn and trigonal Se.", "With spin–orbit coupling a gap in r²SCAN+rVV10 is usually too narrow, so it needn't be nearer the real one than the gap without."], "caution": "Some of these results are doubtful; see the notes after them.", "values": {"formation_energy_eV_per_atom": -0.439, "energy_above_hull_meV_per_atom": 40, "cohesive_energy_eV_per_atom": 3.52, "band_gap_eV": 0.23, "gap_is_direct": false, "least_direct_gap_eV": 0.25, "density_g_per_cm3": 6.1, "volume_Å3_per_atom": 26.93, "magnetic_order": "none", "formation_energy_with_spin_orbit_eV_per_atom": -0.429, "band_gap_with_spin_orbit_eV": 0.0, "states_at_fermi_level_with_spin_orbit_per_eV_per_atom": 0.0, "dimensions_of_bonding": 3, "is_polar": true, "nearest_neighbours_Å": {"Sn–Se": 2.87}, "neighbours": {"Sn": "6 Se (1 at 2.87, 4 at 3.00 and 1 at 3.13 Å) [SnSe₆ octahedron]", "Se": "6 Sn (1 at 2.87, 4 at 3.00 and 1 at 3.13 Å)"}, "lowest_mixture_of_other_formulas": [{"formula": "Sn5Se6", "space_group": "C2/m", "share_of_atoms": 0.917, "formation_energy_eV_per_atom": -0.422, "structure_is_from": "Alexandria"}, {"formula": "Sn", "share_of_atoms": 0.083}], "energy_above_that_mixture_meV_per_atom": -51}, "measured": ["Measured on SnSe (Pnma): band gap 0.88 eV (polycrystal, 95% dense, UV-Vis-NIR reflectance).", "Measured on SnSe (orthorhombic (GeS-type, Pnma)): band gap 0.89 eV (single crystal, 300 K, optical absorption).", "Measured on SnSe (orthorhombic distorted rock salt): band gap 0.9 eV (300 K, indirect).", "Measured on SnSe (Pnma): cohesive energy 619 kJ/mol (heats of formation).", "Measured on SnSe (orthorhombic distorted rock salt, Pnma): density 6.18 g/cm³ (300 K).", "Measured on SnSe (orthorhombic, Pnma): density 6.179 g/cm³ (300 K).", "Measured on SnSe (Pnma): formation enthalpy -21.5 kcal/mol (298 K).", "Measured on SnSe (Pnma): formation enthalpy -88.7 kJ/mol (298.15 K).", "Measured on SnSe (Pnma): smallest direct gap 1.3 eV (bulk).", "Measured on SnSe (orthorhombic, Pnma): smallest direct gap 1.2 eV (300 K).", "Measured on SnSe (orthorhombic (GeS-type, Pnma)): smallest direct gap 1.07 eV (single crystal, 20 K, photoreflectance).", "Measured on SnSe (Fm-3m): volume 27.27 Å³/atom (diffraction)."], "structure": {"cell": {"a": 4.234, "c": 6.007}, "sites": [["Sn", "2a", 0, 0, 0], ["Se", "2a", 0, 0, 0.4782]], "relaxed_in": "r²SCAN+rVV10", "before_relaxation": {"source": "a calculated one from the Open Quantum Materials Database", "space_group": "Aem2", "cell": {"a": 9.125, "b": 6.093, "c": 6.12}, "sites": [["Sn", "4c", 0.1488, 0.25, 0], ["Se", "4c", 0.149, 0.25, 0.4772]]}}, "notes_on_the_results": {"notes": ["The values with spin–orbit coupling rest on a further run, with no atom moved. All the others leave it out. The states at the Fermi level that it has with the coupling are averaged over about 0.1 eV, and the mesh of k-points doesn't resolve so few.", "With a gap as narrow as this crystal's, r²SCAN+rVV10 can put the wrong valley lowest, as it does in Ge.", "The crystal's relaxation moved far from the starting structure.", "The crystal's relaxation began in space group Aem2 with 4 atoms in the primitive cell, and ended within 0.03 Å of the higher symmetry of space group I4mm.", "Through its 6 Se, Sn shares edges with 12 Sn, and corners with 6 Sn (Sn–Se–Sn 175 to 180°).", "The crystal lies 40 meV per atom above another structure of this formula, one from the Materials Project in space group Pnma. That structure has a formation energy of −0.478 eV per atom and 27.2 Å³ per atom, and is listed with 8 atoms in its primitive cell. On its own mesh of k-points, that structure's gap is 1.0 eV in r²SCAN+rVV10. The Materials Project or the COD lists a sample in that space group.", "No moments survive from a start with parallel spins.", "The band gap is indirect, from a point near k = (0.52, 0, 0.43) to a point near k = (0.47, 0.04, 0.55). At their nearest, the two edges' k-points lie 0.06 Å⁻¹ apart. The least direct gap lies at a point near k = (0.52, 0, 0.42). Here k is in the reciprocal axes of the conventional cell.", "With spin–orbit coupling any gap is at most 0.05 eV.", "In r²SCAN+rVV10, a gap as narrow as this crystal's is often half the real one, or less."], "on_the_method": {"known_error": "On compounds with a large volume per atom in our tests, it missed measured formation enthalpies by 0.06 eV per atom and volumes by 1.7% on average. Its competing phases and elements may have used any of our builds. Put on one zero, their energies agreed within 0.13 meV per atom in nine of ten, but about one magnetic run in fifty ended in another state."}}, "run_times": {"relaxation_and_ground_state": ["The learned potential PET-MAD, first guess at the structure, which DFT may not use (4 atoms): 13 s on 4 vCPUs (AMD EPYC).", "r²SCAN+rVV10 single point, 3 runs: from 5 s (2 atoms, 200 k-points) to 11 s (4 atoms, 72 k-points, spin-polarised) on 4 vCPUs (AMD EPYC), summing to 23 s.", "r²SCAN+rVV10 relaxation, 6 runs: from 8 s (2 atoms, 7×7×7 k-mesh, 6 steps) to 27 s (4 atoms, 72 k-points, 14 steps) on 4 vCPUs (AMD EPYC), summing to 1.8 min.", "r²SCAN+rVV10 single point with band energies, 5 runs (2 atoms, 432 k-points): from 5 s (bands at 29 k-points) to 9 s (bands at 202 k-points) on 4 vCPUs (AMD EPYC), summing to 32 s.", "r²SCAN+rVV10+SOC single point with band energies, 2 runs (2 atoms, 200 k-points): 7 s (bands at 10 k-points) and 25 s (with a search for the band edges over many further k-points) on 4 vCPUs (AMD EPYC).", "r²SCAN+rVV10+SOC single point with density of states (2 atoms, 14×14×14 k-mesh): 19 s on 16 vCPUs (AMD EPYC).", "Together these used 19 vCPU-minutes."]}}